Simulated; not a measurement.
{"material": "Pt(111) on N-ended TaN(10−12) (tungsten carbide structure)", "family": "metal films on ceramics with which they would react", "design": {"metal": "Pt(111)", "substrate": "theta-TaN(10-12):N"}, "interface": "Pt(111) on N-ended TaN(10−12) (tungsten carbide structure)", "metal_structure": "fcc", "model": "A clean film on a clean face, at 0 K. It is strained to a common cell with at least six of its atoms to a layer, and never to a smaller one or a multiple of that, even where the two lattices match, so it usually meets the face at many different sites. The work of adhesion is the work to part them, or twice the metal's surface energy if that is less. The contact angle follows from it by the Young–Dupré equation.", "method": "r²SCAN+rVV10 with PAW at 450 eV, in the DFT code. The learned potential PET-MAD searched for the face's reconstruction and the film's placing, and DFT relaxed the lowest that it found, with the ceramic's lower half held and the film's outer layers rigid. There is no dipole correction. Each material's crystal and surface energy, and an insulator's band edges, were calculated once beforehand, and aren't among this design's timed runs.", "check_against_measurements": {"summary": "This method failed its check. On 45 pairs that would react, changes in the work of adhesion were 1.3 J/m² from those of liquid drops, mostly read at second hand, where 0.45 was allowed and predicting none gives 0.94. Under half of the large changes had the right sign. The drops' works were divided by 0.78, for temperature. A real drop lies on the products of its reaction, while this film lies on the unreacted crystal. The angle was not scored, and the height and any barrier are unchecked.", "properties": {}}, "known_limit": "The work to part is the strained film's, while the metal's surface energy is the unstrained one. The contact angle, the cap on the work of adhesion and any interface energy therefore mix the two, and may be biased where the strain changes the film's area by over 5%, as it does in this cell. The size of that bias wasn't calculated.", "warnings": ["This face's ending names its highest atoms, or an ionic crystal's highest cation, which needn't make up its whole outer plane."], "work_of_adhesion_J_per_m2": 2.62, "work_to_part_J_per_m2": 2.62, "work_to_part_before_sides_relax_J_per_m2": 4.17, "work_to_part_by_PET_MAD_J_per_m2": 1.99, "given_back_as_sides_relax_J_per_m2": {"film": 0.27, "ceramic": 1.28}, "contact_angle_degrees": 76, "metal_surface_energy_J_per_m2": 2.1, "ceramic_surface_energy_mean_of_both_faces_J_per_m2": 3.75, "first_layer_above_highest_ceramic_atom_angstrom": 1.88, "first_layer_to_nearest_ceramic_atom": {"Pt–N": {"least_angstrom": 1.97, "mean_angstrom": 2.61, "film_atoms": 12, "film_atoms_near_the_least": 5, "near_means_within_angstrom": 0.35}, "Pt–Ta": {"least_angstrom": 2.57, "mean_angstrom": 2.96, "film_atoms": 12, "film_atoms_near_the_least": 8, "near_means_within_angstrom": 0.35}}, "in_the_top_angstrom_of_a_cell_of_the_bare_face": "1 N and 1 Ta", "area_angstrom2": 85.5, "film_principal_strains": [0.051, 0.0156], "angle_as_laid_between_film_shortest_in_plane_bond_and_face_shortest_repeat_degrees": 30.9, "k_mesh": [4, 2, 1], "crystals": ["TaN is indexed in P-6m2, with a = 2.930 Å, c = 2.880 Å, as DFT relaxed it. It started from the Crystallography Open Database's entry 1538016, which PET-MAD relaxed first."], "structure_relaxed_by_PET_MAD": {"cell_angstrom": [[5.214, 2.618, 0.0], [-6.573, 13.091, 0.0], [0.0, 0.0, 27.607]], "elements": ["N", "N", "N", "N", "N", "Ta", "Ta", "Ta", "Ta", "Ta", "N", "N", "N", "N", "N", "Ta", "Ta", "Ta", "Ta", "Ta", "N", "N", "N", "N", "N", "Ta", "Ta", "Ta", "Ta", "Ta", "N", "N", "N", "N", "N", "Ta", "Ta", "Ta", "Ta", "Ta", "N", "N", "N", "N", "N", "Ta", "Ta", "Ta", "Ta", "Ta", "N", "N", "N", "N", "N", "Ta", "Ta", "Ta", "Ta", "Ta", "N", "N", "N", "N", "N", "Ta", "Ta", "Ta", "Ta", "Ta", "Pt", "Pt", "Pt", "Pt", "Pt", "Pt", "Pt", "Pt", "Pt", "Pt", "Pt", "Pt", "Pt", "Pt", "Pt", "Pt", "Pt", "Pt", "Pt", "Pt", "Pt", "Pt", "Pt", "Pt", "Pt", "Pt", "Pt", "Pt", "Pt", "Pt", "Pt", "Pt", "Pt", "Pt", "Pt", "Pt", "Pt", "Pt", "Pt", "Pt", "Pt", "Pt", "Pt", "Pt", "Pt", "Pt", "Pt", "Pt"], "positions_angstrom": [[0.198, 11.727, 13.49], [1.627, 8.906, 13.504], [3.123, 6.403, 13.507], [4.348, 3.838, 13.426], [-0.91, 14.403, 13.506], [-1.668, 12.417, 13.185], [-0.19, 9.751, 12.968], [1.101, 6.995, 13.129], [2.442, 4.472, 13.042], [3.72, 1.922, 13.047], [-2.013, 8.831, 12.323], [-0.701, 6.2, 12.332], [0.637, 3.59, 12.289], [1.942, 0.987, 12.291], [-3.343, 11.446, 12.337], [-3.915, 9.507, 11.735], [-2.6, 6.897, 11.736], [-1.246, 4.285, 11.733], [0.067, 1.676, 11.689], [-5.205, 12.156, 11.734], [-0.674, 11.097, 11.187], [0.613, 8.529, 11.199], [1.941, 5.886, 11.261], [3.256, 3.277, 11.184], [-2.01, 13.751, 11.263], [-2.584, 11.808, 10.393], [-1.291, 9.188, 10.367], [0.035, 6.583, 10.386], [1.36, 3.963, 10.363], [2.676, 1.342, 10.366], [-3.251, 8.202, 9.999], [-1.937, 5.588, 9.999], [-0.62, 2.97, 9.979], [0.697, 0.346, 9.98], [-4.562, 10.819, 10.002], [0.044, 11.497, 9.161], [1.359, 8.878, 9.161], [2.674, 6.26, 9.161], [3.988, 3.642, 9.161], [-1.27, 14.115, 9.161], [-1.896, 10.522, 8.696], [-0.582, 7.904, 8.696], [0.733, 5.286, 8.696], [2.048, 2.667, 8.696], [-3.211, 13.14, 8.696], [-3.846, 11.183, 7.897], [-2.531, 8.564, 7.897], [-1.216, 5.946, 7.897], [0.098, 3.328, 7.897], [1.413, 0.71, 7.897], [0.74, 10.206, 7.48], [2.054, 7.588, 7.48], [3.369, 4.969, 7.48], [-1.89, 15.442, 7.48], [-0.575, 12.824, 7.48], [-1.22, 10.862, 6.587], [0.094, 8.243, 6.587], [1.409, 5.625, 6.587], [2.724, 3.007, 6.587], [-2.535, 13.48, 6.587], [-3.189, 9.873, 6.297], [-1.874, 7.255, 6.297], [-0.56, 4.637, 6.297], [0.755, 2.019, 6.297], [-4.504, 12.492, 6.297], [-5.152, 10.525, 5.5], [-3.837, 7.907, 5.5], [-2.522, 5.289, 5.5], [-1.208, 2.67, 5.5], [-6.466, 13.143, 5.5], [-2.919, 13.727, 15.314], [-0.177, 15.046, 15.31], [-2.21, 16.954, 15.402], [-5.139, 18.338, 15.313], [0.432, 18.28, 15.099], [-2.461, 19.764, 15.297], [-4.633, 21.429, 15.446], [-7.032, 22.711, 15.527], [-1.982, 22.62, 15.302], [-4.227, 24.086, 15.586], [0.007, 12.332, 15.449], [2.489, 13.703, 15.323], [-1.941, 12.528, 17.633], [0.642, 13.809, 17.639], [-1.81, 15.32, 17.602], [-4.159, 16.842, 17.572], [0.768, 16.607, 17.55], [-1.534, 18.17, 17.622], [-3.992, 19.664, 17.604], [-6.327, 21.178, 17.694], [-1.39, 20.918, 17.607], [-3.673, 22.49, 17.712], [-6.08, 24.053, 17.727], [-3.496, 25.437, 17.737], [-1.23, 11.009, 19.841], [1.378, 12.318, 19.841], [-1.022, 13.846, 19.841], [-3.421, 15.373, 19.841], [1.586, 15.155, 19.841], [-0.814, 16.682, 19.841], [-3.213, 18.21, 19.841], [-5.612, 19.737, 19.841], [-0.606, 19.519, 19.841], [-3.005, 21.046, 19.841], [-5.404, 22.573, 19.841], [-2.797, 23.882, 19.841], [-2.691, 13.918, 22.107], [-0.083, 15.228, 22.107], [-2.482, 16.755, 22.107], [-4.882, 18.282, 22.107], [0.125, 18.064, 22.107], [-2.274, 19.591, 22.107], [-4.674, 21.119, 22.107], [-7.073, 22.646, 22.107], [-2.066, 22.428, 22.107], [-4.466, 23.955, 22.107], [-0.291, 12.391, 22.107], [2.316, 13.7, 22.107]]}, "structure_relaxed_by_DFT": {"cell_angstrom": [[5.214, 2.618, 0.0], [-6.573, 13.091, 0.0], [0.0, 0.0, 27.607]], "elements": ["N", "N", "N", "N", "N", "Ta", "Ta", "Ta", "Ta", "Ta", "N", "N", "N", "N", "N", "Ta", "Ta", "Ta", "Ta", "Ta", "N", "N", "N", "N", "N", "Ta", "Ta", "Ta", "Ta", "Ta", "N", "N", "N", "N", "N", "Ta", "Ta", "Ta", "Ta", "Ta", "N", "N", "N", "N", "N", "Ta", "Ta", "Ta", "Ta", "Ta", "N", "N", "N", "N", "N", "Ta", "Ta", "Ta", "Ta", "Ta", "N", "N", "N", "N", "N", "Ta", "Ta", "Ta", "Ta", "Ta", "Pt", "Pt", "Pt", "Pt", "Pt", "Pt", "Pt", "Pt", "Pt", "Pt", "Pt", "Pt", "Pt", "Pt", "Pt", "Pt", "Pt", "Pt", "Pt", "Pt", "Pt", "Pt", "Pt", "Pt", "Pt", "Pt", "Pt", "Pt", "Pt", "Pt", "Pt", "Pt", "Pt", "Pt", "Pt", "Pt", "Pt", "Pt", "Pt", "Pt", "Pt", "Pt", "Pt", "Pt", "Pt", "Pt", "Pt", "Pt"], "positions_angstrom": [[0.166, 11.75, 13.434], [1.627, 8.824, 13.433], [3.149, 6.39, 13.458], [4.371, 3.828, 13.398], [-0.886, 14.421, 13.459], [-1.702, 12.443, 13.184], [-0.157, 9.759, 12.889], [1.073, 6.908, 13.181], [2.423, 4.442, 13.05], [3.687, 1.901, 13.063], [-1.985, 8.839, 12.31], [-0.686, 6.185, 12.338], [0.648, 3.597, 12.29], [1.954, 0.988, 12.295], [-3.335, 11.466, 12.337], [-3.888, 9.489, 11.723], [-2.6, 6.925, 11.723], [-1.244, 4.283, 11.706], [0.076, 1.677, 11.685], [-5.195, 12.151, 11.708], [-0.657, 11.076, 11.153], [0.601, 8.567, 11.153], [1.95, 5.89, 11.262], [3.26, 3.277, 11.19], [-1.999, 13.753, 11.262], [-2.576, 11.81, 10.4], [-1.282, 9.192, 10.348], [0.045, 6.59, 10.4], [1.364, 3.964, 10.368], [2.68, 1.345, 10.371], [-3.242, 8.207, 9.99], [-1.922, 5.604, 10.013], [-0.604, 2.977, 9.99], [0.713, 0.356, 9.992], [-4.542, 10.821, 10.013], [0.044, 11.497, 9.161], [1.359, 8.878, 9.161], [2.674, 6.26, 9.161], [3.988, 3.642, 9.161], [-1.27, 14.115, 9.161], [-1.896, 10.522, 8.696], [-0.582, 7.904, 8.696], [0.733, 5.286, 8.696], [2.048, 2.667, 8.696], [-3.211, 13.14, 8.696], [-3.846, 11.183, 7.897], [-2.531, 8.564, 7.897], [-1.216, 5.946, 7.897], [0.098, 3.328, 7.897], [1.413, 0.71, 7.897], [0.74, 10.206, 7.48], [2.054, 7.588, 7.48], [3.369, 4.969, 7.48], [-1.89, 15.442, 7.48], [-0.575, 12.824, 7.48], [-1.22, 10.862, 6.587], [0.094, 8.243, 6.587], [1.409, 5.625, 6.587], [2.724, 3.007, 6.587], [-2.535, 13.48, 6.587], [-3.189, 9.873, 6.297], [-1.874, 7.255, 6.297], [-0.56, 4.637, 6.297], [0.755, 2.019, 6.297], [-4.504, 12.492, 6.297], [-5.152, 10.525, 5.5], [-3.837, 7.907, 5.5], [-2.522, 5.289, 5.5], [-1.208, 2.67, 5.5], [-6.466, 13.143, 5.5], [-2.967, 13.697, 15.333], [-0.258, 15.027, 15.293], [-2.268, 16.919, 15.365], [-5.191, 18.291, 15.34], [0.419, 18.249, 15.108], [-2.533, 19.671, 15.28], [-4.659, 21.418, 15.385], [-7.07, 22.7, 15.432], [-2.015, 22.587, 15.331], [-4.263, 24.075, 15.543], [-0.036, 12.319, 15.391], [2.458, 13.696, 15.326], [-1.951, 12.525, 17.59], [0.637, 13.792, 17.574], [-1.858, 15.309, 17.559], [-4.19, 16.863, 17.55], [0.712, 16.605, 17.51], [-1.559, 18.17, 17.551], [-4.053, 19.667, 17.561], [-6.36, 21.197, 17.636], [-1.45, 20.919, 17.57], [-3.72, 22.475, 17.663], [-6.115, 24.04, 17.659], [-3.508, 25.425, 17.676], [-1.266, 10.995, 19.769], [1.341, 12.304, 19.769], [-1.058, 13.831, 19.769], [-3.458, 15.358, 19.769], [1.549, 15.14, 19.769], [-0.85, 16.668, 19.769], [-3.25, 18.195, 19.769], [-5.649, 19.722, 19.769], [-0.642, 19.504, 19.769], [-3.041, 21.031, 19.769], [-5.441, 22.559, 19.769], [-2.833, 23.868, 19.769], [-2.727, 13.904, 22.035], [-0.12, 15.213, 22.035], [-2.519, 16.74, 22.035], [-4.918, 18.268, 22.035], [0.088, 18.05, 22.035], [-2.311, 19.577, 22.035], [-4.71, 21.104, 22.035], [-7.11, 22.632, 22.035], [-2.103, 22.413, 22.035], [-4.502, 23.941, 22.035], [-0.328, 12.376, 22.035], [2.279, 13.686, 22.035]]}, "notes_on_the_results": {"warnings": ["By PET-MAD's energies of known phases, these two would react, by 0.19 eV an atom. This is their contact before any new phase has grown."]}, "run_times": ["search of a film's placings with PET-MAD (118 atoms): 98 s on 16 vCPUs (AMD EPYC).", "r²SCAN+rVV10 relaxation of a slab, 5 runs (48 to 118 atoms): 90 to 949 s each on 16 vCPUs (Intel Xeon)."]}